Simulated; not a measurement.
{"formula": "Mn3CAs", "space_group": "Cmcm", "property": "Bader charges", "method": {"name": "r²SCAN, with Bader's analysis of the density", "program": "our DFT code", "known_error": "In our tests on over 100 crystals, our DFT code's and VASP's mean charges of an element differed by 0.01 e in the median, and by about 0.3 e at most, in perchlorates, where our DFT code's match a calculation with all the electrons."}, "notes": ["A Bader charge is not an oxidation state: in a salt it's usually smaller, and in an alloy it also counts how the atoms share the space.", "Our own script averages the atoms' charges, and gives any maximum of the density on a bond between two like atoms of a non-metal or metalloid to those atoms.", "Electrons between the atoms, as in an electride, count as an atom's unless the density has a maximum there.", "The remaining notes are on the crystal's structure and ground state.", "r²SCAN can give a metal moments that are too large, or that the real one lacks, and can choose the wrong order."], "values": {"mean_charges_e": {"Mn": 0.86, "C": -1.57, "As": -1.0}, "mean_basin_volumes_Å3": {"Mn": 10.6, "C": 10.8, "As": 19.3}}, "structure": {"cell": {"a": 3.133, "b": 10.38, "c": 7.592}, "sites": [["Mn", "4c", 0, 0.0488, 0.25], ["Mn", "8f", 0, 0.375, 0.0494], ["C", "4a", 0, 0, 0], ["As", "4c", 0, 0.7472, 0.25]], "relaxed_in": "r²SCAN", "starting_structure": "a calculated one from the Open Quantum Materials Database"}, "ground_state": {"method": "r²SCAN", "program": "our DFT code", "energy_above_hull_meV_per_atom": 61, "magnetic_order": "antiferromagnetic"}, "run_times": {"this_property": ["Our DFT code, r²SCAN single point with Bader charges (10 atoms, 800 k-points, spin-polarised): 61 s on 16 vCPUs (AMD EPYC)."]}}